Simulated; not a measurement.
{"formula": "Cr2VMoO6", "space_group": "R3", "property": "effective masses", "method": {"name": "r²SCAN+U without spin–orbit coupling or phonons, as the bare bands' conductivity masses, averaged over each edge's carriers at 300 K", "program": "Our DFT code and BoltzTraP2 26.3.1"}, "notes": ["A carrier's mass is the harmonic mean over directions.", "The distance to the next band is the least at one k-point, among the states within 0.1 eV of the edge.", "A density-of-states mass is that of one band with both spins which would hold as many carriers.", "The moments are held in their order, which a real crystal may have lost at 300 K. Another order, even of nearly the same energy, can halve or double a heavy mass.", "These masses can depend strongly on the U, and with the same U two codes differed by a quarter in one of our tests. Real carriers in such a crystal may hop as small polarons, which are left out.", "Coordinates of k are in the reciprocal axes of the conventional cell.", "The remaining notes are on the crystal's structure and ground state.", "In r²SCAN+U, our DFT code puts Mo₂O₃, of which our lists have no measured sample, 0.2 eV per Mo below a mixture of Mo and MoO₂, with the metal at its fitted energy. VASP, whose U acts on other orbitals, puts it 0.1 eV above. So the energy of a reaction in which trivalent Mo changes its valence is unsure by a few tenths of an eV per Mo, which can bear on the energy above the hull.", "The gap in r²SCAN+U may be too narrow, but a U on Mo or W can also open a gap in a crystal that is really a metal.", "r²SCAN+U can choose the wrong magnetic order, or give one to a crystal that really has none."], "caution": "Some of these results are doubtful; see the notes after them.", "structure": {"cell": {"a": 5.077, "c": 13.95}, "sites": [["Cr", "3a", 0, 0, 0], ["Cr", "3a", 0, 0, 0.4994], ["V", "3a", 0, 0, 0.697], ["Mo", "3a", 0, 0, 0.1957], ["O", "9b", 0.0118, 0.3196, 0.0939], ["O", "9b", 0.0214, 0.7128, 0.598]], "relaxed_in": "r²SCAN+U (U = 1 eV on Cr, 1 eV on V and 2.7 eV on Mo)", "starting_structure": "a calculated one from the Alexandria database"}, "values": {"electron_mass_mₑ": 8.4, "electron_masses_by_direction_mₑ": {"in the ab plane": 12, "along c": 5.5}, "electron_density_of_states_mass_mₑ": 14, "effective_density_of_conduction_states_at_300_K_per_cm3": 1.3e+21, "conduction_bottom_at": "near k = (0.33, 0.04, 0.1)", "distance_to_the_next_conduction_band_of_its_spin_eV": 1.25, "distance_to_the_conduction_bottom_of_the_other_spin_eV": 0.42, "hole_mass_mₑ": 6.3, "hole_masses_by_direction_mₑ": {"in the ab plane": 6.7, "along c": 5.5}, "hole_density_of_states_mass_mₑ": 12, "effective_density_of_valence_states_at_300_K_per_cm3": 1e+21, "valence_top_at": "near k = (0.21, 0.27, 0.32)", "distance_to_the_next_valence_band_of_its_spin_eV": 0.02, "distance_to_the_valence_top_of_the_other_spin_eV": 1.1}, "ground_state": {"method": "r²SCAN+U", "program": "our DFT code", "energy_above_hull_meV_per_atom": 22, "magnetic_order": "ferrimagnetic"}, "notes_on_the_results": {"notes": ["HSE06 puts the valence top near k = (0, 0.25, 1.25), so the holes' masses may differ from these."], "on_the_method": {"known_error": "We have no test on magnets or on bands as narrow as its electrons' and holes', whose masses depend strongly on the functional and the U, and whose real carriers often hop as small polarons."}}, "run_times": {"this_property": ["Our DFT code, r²SCAN+U single point with band energies, 6 runs (10 atoms, 8×8×8 k-mesh, spin-polarised): from 14 s (bands at 2 k-points) to 52 s (bands at 320 k-points) on 16 vCPUs, summing to 2.5 min.", "BoltzTraP2, band interpolation and Boltzmann transport (10 atoms, 4 bands, 538 irreducible k-points): 11 s on 4 vCPUs (AMD EPYC).", "Together these used 41 vCPU-minutes."]}}